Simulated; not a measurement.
{"formula": "SrSiO3", "space_group": "C2/c", "property": "relaxed structure and ground state", "method": {"name": "optB88-vdW", "program": "VASP 6.6.1", "in_general": "The crystal is relaxed with density functional theory in VASP, a plane-wave PAW code, using optB88-vdW, a nonlocal van der Waals functional, with spin. DFT starts from a learned potential's guess (PET-MAD or PET-OMat) where that lies near the starting structure, and from the starting structure too where the guess goes far. A few collinear magnetic orders are tried wherever a moment survives, and the relaxation keeps the starting symmetry unless such an order lowers it. All this is at 0 K, for perfectly ordered crystals, without zero-point energy, spin–orbit coupling or a Hubbard U. VASP gives the energies, forces and stresses, and our own optimiser moves the atoms and the cell, with the stress corrected for the finite cutoff."}, "values": {"volume_Å3_per_atom": 15.0, "density_g_per_cm3": 3.62, "formation_energy_eV_per_atom": -3.241, "band_gap_eV": 4.64, "least_direct_gap_eV": 4.69, "magnetic_order": "none"}, "structure": {"cell": {"a": 12.347, "b": 7.154, "c": 10.952, "beta": 111.49}, "sites": [["Sr", "4c", 0.25, 0.25, 0], ["Sr", "8f", 0.0866, 0.2413, 0.4991], ["Si", "4e", 0, 0.8336, 0.25], ["Si", "8f", 0.1248, 0.4571, 0.2462], ["O", "4e", 0, 0.3664, 0.25], ["O", "8f", 0.0474, 0.064, 0.8899], ["O", "8f", 0.1079, 0.3093, 0.7483], ["O", "8f", 0.1272, 0.4076, 0.104], ["O", "8f", 0.2234, 0.405, 0.385]], "relaxed_in": "optB88-vdW", "starting_structure": "a measured one from the Crystallography Open Database", "before_relaxation": {"space_group": "C2/c", "cell": {"a": 12.333, "b": 7.146, "c": 10.885, "beta": 111.57}, "sites": [["Sr", "4c", 0.25, 0.25, 0], ["Sr", "8f", 0.0873, 0.2396, 0.4992], ["Si", "4e", 0, 0.8319, 0.25], ["Si", "8f", 0.1241, 0.4574, 0.246], ["O", "4e", 0, 0.369, 0.25], ["O", "8f", 0.0468, 0.0658, 0.8888], ["O", "8f", 0.1072, 0.3097, 0.7495], ["O", "8f", 0.1272, 0.4067, 0.1045], ["O", "8f", 0.222, 0.4059, 0.3832]]}}, "measured": ["Measured at 293 K: a = 12.333 Å, b = 7.146 Å, c = 10.885 Å and β = 111.57° (Nishi, Acta Crystallographica C, 1997; COD 2006166). The relaxed volume is 0.9% larger. In the measured cell, the relaxed fractional coordinates put every atom within 0.03 Å of its measured place."], "notes_on_the_results": {"notes": ["Relaxed SrSiO₃: space group C2/c, 30 atoms in the primitive cell, 15.00 Å³ per atom, 3.62 g/cm³", "Neighbours: Sr1 and Sr2 have 8 O at 2.45 to 2.74 Å. Si1 and Si2 have 4 O at 1.60 to 1.69 Å [SiO₄ tetrahedron, angles 105 to 126°]. O1 and O3 have 2 Si at 1.68 to 1.69 Å (135° apart) and 2 Sr at 2.69 to 2.70 Å. O2, O4 and O5 have 1 Si at 1.60 to 1.61 Å and 3 Sr at 2.45 to 2.74 Å. The shortest Si–Si distance is 3.11 Å and Sr–Si 3.34 Å.", "Formation energy: −3.241 eV per atom, from fcc Sr (space group Fm-3m), Si (space group Fd-3m) and O₂ molecules.", "Magnetism: no moments survive from a start with parallel spins.", "Band gap (optB88-vdW): 4.64 eV, indirect, from a point near k = (0.08, 0, 0.3) to Γ. At their nearest, the two edges' k-points lie 0.20 Å⁻¹ apart. The least direct gap is 4.69 eV, at Γ. Here k is in the reciprocal axes of the conventional cell."]}, "run_times": {"this_calculation": ["VASP, optB88-vdW single point, 2 runs (30 atoms): 3.1 min (48 k-points) and 3.2 min (15 k-points, spin-polarised, light settings) on 32 vCPUs (Intel Xeon).", "The learned potential PET-OMat, finite-difference Hessian to precondition DFT's relaxation (30 atoms): 14 s on 4 vCPUs (AMD EPYC).", "VASP, optB88-vdW relaxation (30 atoms, 15 k-points, 3 steps): 5.0 min on 32 vCPUs (AMD EPYC).", "VASP, optB88-vdW single point with band energies (30 atoms, 24 k-points, bands at 79 k-points): 5.5 min on 32 vCPUs (Intel Xeon).", "Together these used 9.0 vCPU-hours."]}}